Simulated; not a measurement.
{"formula": "La6C2NF3", "space_group": "C2/m", "property": "plasma frequency and Fermi velocity", "method": {"name": "r²SCAN", "program": "The DFT code and BoltzTraP2 26.3.1", "known_error": "In our tests on 28 metals, its plasma frequencies missed the measured ones by 13% in the median and were mostly too high, most of all in the magnets Fe and FeSn, at 1.7 and 2.6 times the measured."}, "notes": ["BoltzTraP2 interpolated the bands from 709 irreducible k-points. The sums over the Fermi surface are at 300 K, without spin–orbit coupling. The plasma frequency is Drude's, unscreened. All electrons are taken to have one mean free path λ, which isn't calculated. Correlations that make electrons heavier are left out."], "values": {"plasma_frequency_eV": 3.8, "rms_fermi_velocity_1e5_m_per_s": 5.47, "resistivity_times_mean_free_path_1e-16_ohm_m2": 19.5, "lowest_plasma_frequency_eV": 3.05, "highest_plasma_frequency_eV": 4.17, "resistivity_times_mean_free_path_along_best_axis_1e-16_ohm_m2": 16.6, "resistivity_times_mean_free_path_along_worst_axis_1e-16_ohm_m2": 28.2}, "structure": {"cell": {"a": 6.485, "b": 11.253, "c": 6.662, "beta": 108.93}, "sites": [["La", "4i", 0.2551, 0, 0.7736], ["La", "8j", 0.24, 0.1649, 0.2257], ["C", "4g", 0, 0.3338, 0], ["N", "2a", 0, 0, 0], ["F", "2d", 0, 0.5, 0.5], ["F", "4h", 0, 0.176, 0.5]], "relaxed_in": "r²SCAN", "starting_structure": "a calculated one from the Alexandria database"}, "ground_state": {"method": "r²SCAN", "program": "dft", "energy_above_hull_meV_per_atom": 31, "magnetic_order": "none"}, "notes_on_the_results": {"notes": ["The plasma frequency is 4.17 eV along a, 4.08 along b and 3.05 normal to the ab plane, with a root mean square of 3.80. On their own k-mesh, these sums have 0.35 states per eV and atom at the Fermi level.", "The resistivity times λ is 16.6 × 10⁻¹⁶ Ω m² at 2° from a, 17.1 along b and 28.2 at 2° from the normal to the ab plane, with a harmonic mean of 19.5."]}, "run_times": {"this_property": ["r²SCAN single point with band energies, 5 runs (12 atoms, 200 k-points): from 13 s (bands at 100 k-points) to 36 s (bands at 709 k-points) on 16 vCPUs (AMD EPYC), summing to 1.9 min.", "BoltzTraP2, band interpolation and Boltzmann transport, 3 runs (12 atoms, 5 bands): from 4 s (100 irreducible k-points) to 4 s (709 irreducible k-points) on 4 vCPUs (AMD EPYC), summing to 12 s.", "Together these used 30 vCPU-minutes."]}}